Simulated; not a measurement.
{"formula": "Ac3Al2CrO9", "space_group": "P-3m1", "property": "magnetic ordering temperature, exchange couplings and magnons", "method": {"name": "r²SCAN+U (U = 1 eV on Cr) fit to collinear orders' energies, with a classical Monte Carlo", "program": "The DFT code and UppASD 6.0.2", "known_error": "On oxides and fluorides with a U it was mostly too low, and came within a quarter of the measured ordering temperature for 7 of 9 in our first test but only 1 of 11 in a second, where it gave 0.1 to 2 times the measured one, and it was far too high for a ferromagnetic iodide."}, "notes": ["These values belong to the calculated collinear order, which may well not be the real one, and another order would have others.", "The couplings are from the energies of collinear orders, with the relaxed crystal held. 6 runs were made, in cells of up to 30 atoms. The k-meshes have 32 to 36 points.", "They are fitted to E = −Σ J e·e over pairs of unit vectors, so a positive J favours parallel spins. There are 3 couplings, out to 8.7 Å, which take in those of longer bonds. They have as many terms as there are energies, so nothing tests the fit.", "The model leaves out anisotropy, which can hold a collinear order against a small gain.", "The Curie–Weiss temperature is much rougher than an ordering temperature, and can have the wrong sign where couplings compete.", "A coupling's neighbours are the number of such pairs that an atom of its first site has, on average.", "With the same couplings, quantum spins S would have mean-field and Curie–Weiss temperatures (S + 1)/S times as large as these classical ones.", "With a U the couplings and magnons may still be too strong. Classical spins order too low, which can hide that in the temperature.", "The values leave out spin–orbit coupling.", "The remaining notes are on the crystal's structure and ground state.", "In our tests on oxides, the gap in r²SCAN with a U missed measured ones by 0.5 eV on average, and was about as often too wide as too narrow.", "r²SCAN+U can choose the wrong magnetic order, or give one to a crystal that really has none."], "caution": "Some of these results are doubtful; see the notes after them.", "values": {"neel_temperature_K": null, "mean_field_temperature_K": null, "curie_weiss_temperature_K": -25, "model_keeps_the_order": false, "magnon_bandwidth_meV": null, "mean_spins_with_what_they_induce_μB": {"Cr": 3.0}, "chief_couplings": [{"pair": "Cr–Cr", "distance_Å": 5.5, "neighbours": 6, "spins": "67% opposed", "J_meV": -1.05}, {"pair": "Cr–Cr", "distance_Å": 6.74, "neighbours": 2, "spins": "parallel", "J_meV": -0.02}, {"pair": "Cr–Cr", "distance_Å": 8.7, "neighbours": 12, "spins": "67% opposed", "J_meV": -0.01}]}, "structure": {"cell": {"a": 5.498, "c": 6.737}, "sites": [["Al", "2d", "1/3", "2/3", 0.3375], ["Cr", "1a", 0, 0, 0], ["Ac", "1b", 0, 0, 0.5], ["Ac", "2d", "1/3", "2/3", 0.8344], ["O", "3f", 0.5, 0, 0.5], ["O", "6i", 0.17, 0.83, 0.1712]], "relaxed_in": "r²SCAN+U (U = 1 eV on Cr)", "starting_structure": "a calculated one from the Alexandria database"}, "ground_state": {"method": "r²SCAN+U", "program": "dft", "energy_above_hull_meV_per_atom": 0, "magnetic_order": "antiferromagnetic"}, "notes_on_the_results": {"notes": ["All of one atom's couplings add up to: Cr +2.09 meV. In such a sum each counts as positive where it favours this order. In the model, parallel spins lie 4.3 meV per spin above this order, with the structure held.", "Cooled in UppASD, the model ends in a spiral or canted state, 0.54 meV per spin below this order. That gain is 33.9% of the cooled state's energy. In that state the Cr–Cr pairs at 5.50 Å that are parallel in this order have a mean cosine of −0.50, and the Cr–Cr pairs at 5.50 Å that are opposed in this order have a mean cosine of −0.50.", "In a classical Monte Carlo (UppASD) the cooled state orders at 3.8 K, against 12 K in mean field. Since that state isn't the collinear order that was calculated, neither of its temperatures is given as a value. In one direction its order has next to no stiffness, since its layers or chains are hardly coupled or since couplings cancel, and a lone layer or chain of such spins never quite orders. So the Monte Carlo's figure is only an estimate: the temperature at which the order spreads across the finite sample that was simulated, or across one of its layers. Whether and where the real crystal orders would depend on its anisotropy and on quantum fluctuations, which are left out."]}, "run_times": {"this_property": ["r²SCAN+U single point, 4 runs (30 atoms, spin-polarised): from 31 s (36 k-points) to 54 s (32 k-points) on 16 vCPUs (Intel Xeon), summing to 2.9 min.", "r²SCAN+U single point, 2 runs (30 atoms, 36 k-points, spin-polarised): 65 to 78 s each on 4 vCPUs (Intel Xeon).", "UppASD, classical Heisenberg Monte Carlo temperature scan with the model's ground state (2 spins and 20 couplings per cell, supercells of some thousands of spins): 39 s on 16 vCPUs (AMD EPYC).", "Together these used 66 vCPU-minutes."]}}